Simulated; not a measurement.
{"formula": "CaAc2PtO6", "space_group": "P2_1/c", "property": "orbital make-up of the electronic states", "method": {"name": "r²SCAN, with Löwdin's projections of the states", "program": "our DFT code", "known_error": "In our tests on 61 crystals, our DFT code and VASP agreed within 0.05 eV on a centre and 1 point on a share nine times in ten, but another choice of orbitals often changes a share by 10 to 60% of itself, and typically moves a centre by 0.1 eV, or by 0.3 for an early metal's d and 0.7 for a metal's p."}, "notes": ["Our DFT code projects the states on free atoms' orbitals, made orthogonal by Löwdin's method, and our own script averages over energy, so counts and shares are approximate.", "A shell's centre is the mean energy of the middle 80% of its filled states, over all its element's atoms, and its marks are the means around their 10% and 90% points. Its count includes its share of the bonds, so a formally empty shell has one too.", "What a shell has below the lowest energy that is counted, as in the 2s bands of N, O and F, is left out, so its count can be short.", "Energies are from the valence-band top, and states are counted down to −12 eV. A shell may have gaps between its marks, so its centre is a mean and needn't be a level. Weight in a distant band can pull a mark far out, and the centre too.", "The shares of the highest filled and the lowest empty state are means over any states that are degenerate with them. Those within 0.3 eV can differ, since a flatter band nearby can outweigh that state.", "The rest of the states lies in shells that aren't named, such as most elements' outer s, or in no orbital, as between the atoms. Most metals' empty p shells aren't projected on, so their neighbours' counts and shares take in part of that weight.", "The empty d shell of Ca is projected on for the shares, and not for the counts.", "The d shells of Ca and Ac are wide enough to take in part of the neighbours' states, so their weight in the filled states can be too high.", "The f shell of Ac is empty in the free atom, so its count is mixed in from other states, and its weight in the filled states depends much on the projection.", "These states are calculated without spin–orbit coupling, which would split Pt 5d.", "The remaining notes are on the crystal's structure and ground state.", "In our tests on compounds of Rh, Ir, Pd, Pt or Au with oxygen or a halogen, the gap in r²SCAN was typically 30 to 50% narrower than HSE06's, which may itself be too wide.", "With spin–orbit coupling a gap in r²SCAN is usually too narrow, so it needn't be nearer the real one than the gap without."], "values": {"filled_shells": {"Pt 5d": {"electrons_per_atom": 7.6, "centre_eV": -3.48, "lower_mark_eV": -5.6, "upper_mark_eV": -0.2}, "Ac 6d": {"electrons_per_atom": 1.1, "centre_eV": -3.07, "lower_mark_eV": -5.2, "upper_mark_eV": -1.0}, "Ac 5f": {"electrons_per_atom": 0.4, "centre_eV": -2.7, "lower_mark_eV": -5.2, "upper_mark_eV": -0.9}, "O 2p": {"electrons_per_atom": 4.9, "centre_eV": -2.73, "lower_mark_eV": -5.2, "upper_mark_eV": -0.9}}, "shares_within_0.3_eV_of_the_valence_band_top_percent": {"O 2p": 50, "Pt 5d": 42, "Ac 6d": 3, "Ac 5f": 1, "Ca 3d": 1, "the rest": 3}, "shares_within_0.3_eV_of_the_conduction_band_bottom_percent": {"Pt 5d": 45, "O 2p": 34, "Ca 3d": 5, "Ac 6d": 4, "Ac 5f": 2, "the rest": 10}, "shares_of_the_highest_filled_state_percent": {"O 2p": 52, "Pt 5d": 41, "Ac 6d": 3, "Ac 5f": 2, "the rest": 2}, "shares_of_the_lowest_empty_state_percent": {"Pt 5d": 45, "O 2p": 31, "Ac 6d": 5, "Ca 3d": 5, "Ac 5f": 2, "the rest": 12}}, "structure": {"cell": {"a": 5.837, "b": 5.947, "c": 10.109, "beta": 124.85}, "sites": [["Ca", "2a", 0, 0, 0], ["Pt", "2d", 0.5, 0, 0.5], ["Ac", "4e", 0.261, 0.0454, 0.7503], ["O", "4e", 0.1782, 0.0253, 0.2645], ["O", "4e", 0.2672, 0.6962, 0.0449], ["O", "4e", 0.3562, 0.2225, 0.0483]], "relaxed_in": "r²SCAN", "starting_structure": "a calculated one from the Alexandria database"}, "ground_state": {"method": "r²SCAN", "program": "our DFT code", "energy_above_hull_meV_per_atom": 0, "magnetic_order": "none"}, "run_times": {"this_property": ["Our DFT code, r²SCAN single point with density of states, 2 runs (20 atoms, 75 k-points, 700-point k-mesh for the density of states): 95 s to 2.2 min each on 16 vCPUs (Intel Xeon).", "Of these, the runs added for the analysis of the shells (methods run: r²SCAN) used 36 vCPU-minutes.", "Of these, the runs added for the analysis of the band edges (methods run: r²SCAN) used 25 vCPU-minutes.", "A calculation may also rest on runs that weren't added for it."]}}